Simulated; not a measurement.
{"formula": "Y8Pt", "space_group": "P-62m", "property": "plasma frequency and Fermi velocity", "method": {"name": "r²SCAN", "program": "The DFT code and BoltzTraP2 26.3.1", "known_error": "In our tests on 28 metals, its plasma frequencies missed the measured ones by 13% in the median and were mostly too high, most of all in the magnets Fe and FeSn, at 1.7 and 2.6 times the measured."}, "notes": ["BoltzTraP2 interpolated the bands from 182 irreducible k-points. The sums over the Fermi surface are at 300 K, without spin–orbit coupling. The plasma frequency is Drude's, unscreened. All electrons are taken to have one mean free path λ, which isn't calculated. Correlations that make electrons heavier are left out.", "These are the figures of the magnetic order that is given, and can change much with that order."], "caution": "The crystal's structure or ground state is in some doubt; see the notes after the results.", "values": {"plasma_frequency_eV": 1.67, "rms_fermi_velocity_1e5_m_per_s": 1.91, "resistivity_times_mean_free_path_1e-16_ohm_m2": 36.9, "lowest_plasma_frequency_eV": 1.24, "highest_plasma_frequency_eV": 2.31, "resistivity_times_mean_free_path_along_best_axis_1e-16_ohm_m2": 19.2, "resistivity_times_mean_free_path_along_worst_axis_1e-16_ohm_m2": 68.8, "spin_polarisation_of_current_percent": 6}, "structure": {"cell": {"a": 9.21, "c": 3.731}, "sites": [["Y", "2c", "1/3", "2/3", 0], ["Y", "3f", 0.2405, 0, 0], ["Y", "3g", 0.6087, 0, 0.5], ["Pt", "1b", 0, 0, 0.5]], "relaxed_in": "r²SCAN", "starting_structure": "a calculated one from the Open Quantum Materials Database"}, "ground_state": {"method": "r²SCAN", "program": "dft", "energy_above_hull_meV_per_atom": 37, "magnetic_order": "ferromagnetic", "kind_of_order_is_decided_in_this_method": false}, "notes_on_the_results": {"notes": ["The plasma frequency is 1.24 eV in the ab plane and 2.31 along c, with a root mean square of 1.67.", "The resistivity times λ is 68.8 × 10⁻¹⁶ Ω m² in the ab plane and 19.2 along c, with a harmonic mean of 36.9.", "The mean plasma frequency is 1.22 eV for the majority spin and 1.15 eV for the minority spin, which add in squares. In these sums the two spins have 0.36 and 0.53 states per eV and atom, with root-mean-square velocities of 2.20 and 1.70 × 10⁵ m/s. With one relaxation time, the current's spin polarisation is 6%, in favour of the majority spin.", "The remaining notes are on the crystal's structure and ground state.", "The magnetic order is undecided, since the lowest states are too close to rank with confidence. DFT often gives a metal weak moments that the real one lacks, so this one's may not be real.", "Spin–orbit coupling takes the ground state's density of states at the Fermi level from 0.95 to 1.16 per eV per atom. So large a change may come from a sharp peak, and is then unreliable."]}, "run_times": {"this_property": ["r²SCAN single point with band energies, 5 runs (9 atoms, 468 k-points, spin-polarised): from 29 s (bands at 35 k-points) to 58 s (bands at 320 k-points) on 16 vCPUs (AMD EPYC), summing to 3.6 min.", "BoltzTraP2, band interpolation and Boltzmann transport, 3 runs (9 atoms): from 5 s (19 bands, 35 irreducible k-points) to 7 s (21 bands, 182 irreducible k-points) on 4 vCPUs (AMD EPYC), summing to 18 s.", "Together these used 59 vCPU-minutes."]}}